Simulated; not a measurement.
{"formula": "ZrTa2Nb6", "space_group": "C2/m", "property": "relaxed structure and formation energy", "method": {"name": "r²SCAN", "program": "dft", "known_error": "On alloys and other crystals with few anions or none in our tests, it missed measured formation enthalpies by 0.05 eV per atom and volumes by 1.5% on average. Its competing phases and elements may have used any of our builds. Put on one zero, their energies agreed within 0.13 meV per atom in nine of ten, but about one magnetic run in fifty ended in another state."}, "notes": ["A learned potential took the relaxation's first steps, and DFT finished it. No distortion of lower symmetry was looked for, except any that an order of spins or orbitals brings, so the crystal may be unstable against one.", "The values with spin–orbit coupling rest on a further run, with no atom moved. All the others leave it out.", "The hull is built from a list of measured and predicted phases of these elements, in the same method. Most of those were relaxed by a learned potential and then loosely by DFT, which in a few left the potential's cell as it was.", "In our tests the cohesive energies of 22 transition metals missed by 0.4 eV per atom on average, and a compound carries its elements' errors in proportion.", "The states at the Fermi level are averaged over about 0.1 eV.", "A label such as Nb1 counts that element's sites, in the structure's order.", "The formation energy is relative to ω-Zr (lower in r²SCAN than its usual form), bcc Ta and bcc Nb.", "Our list of phases has no other structure of this formula, so none was compared."], "structure": {"cell": {"a": 13.648, "b": 4.726, "c": 5.556, "beta": 111.63}, "sites": [["Zr", "2a", 0, 0, 0], ["Ta", "4i", 0.1143, 0, 0.5741], ["Nb", "4i", 0.2304, 0, 0.1269], ["Nb", "4i", 0.3354, 0, 0.6683], ["Nb", "4i", 0.4449, 0, 0.2303]], "relaxed_in": "r²SCAN", "before_relaxation": {"source": "a calculated one from the Alexandria database", "space_group": "C2/m", "cell": {"a": 13.71, "b": 4.74, "c": 5.564, "beta": 111.47}, "sites": [["Zr", "2a", 0, 0, 0], ["Ta", "4i", 0.1141, 0, 0.573], ["Nb", "4i", 0.2293, 0, 0.1246], ["Nb", "4i", 0.3351, 0, 0.6682], ["Nb", "4i", 0.4449, 0, 0.2306]]}}, "values": {"formation_energy_eV_per_atom": 0.037, "energy_above_hull_meV_per_atom": 40, "cohesive_energy_eV_per_atom": 6.65, "band_gap_eV": 0.0, "states_at_fermi_level_per_eV_per_atom": 1.36, "unenhanced_sommerfeld_coefficient_mJ_per_K2_per_mol_of_atoms": 3.19, "density_g_per_cm3": 10.07, "volume_Å3_per_atom": 18.51, "magnetic_order": "none", "formation_energy_with_spin_orbit_eV_per_atom": 0.035, "band_gap_with_spin_orbit_eV": 0.0, "states_at_fermi_level_with_spin_orbit_per_eV_per_atom": 1.36, "dimensions_of_bonding": 3, "is_polar": false, "nearest_neighbours_Å": {"Nb–Nb": 2.77, "Ta–Nb": 2.84, "Zr–Nb": 2.92}, "neighbours": {"Zr": "10 Nb (4 at 2.92, 2 at 2.96 and 4 at 3.31 Å) and 4 Ta (2 at 2.99 and 2 at 3.28 Å)", "Ta": "11 Nb at 2.84 to 3.40 Å, 1 Ta at 2.92 Å and 2 Zr at 2.99 and 3.28 Å", "Nb1": "9 Nb (6 at 2.77 to 2.91 and 3 at 3.35 to 3.43 Å), 4 Ta (1 at 2.89, 2 at 3.20 and 1 at 3.40 Å) and 1 Zr at 2.96 Å", "Nb2": "9 Nb (5 at 2.81 to 2.92 and 4 at 3.29 to 3.36 Å), 3 Ta (1 at 2.87 and 2 at 2.92 Å) and 2 Zr at 3.31 Å", "Nb3": "8 Nb (4 at 2.77 to 2.92 and 4 at 3.29 to 3.43 Å), 4 Ta (2 at 2.84 and 2 at 3.37 Å) and 2 Zr at 2.92 Å"}, "lowest_mixture_of_other_formulas": [{"formula": "Ta3Nb13", "space_group": "Amm2", "share_of_atoms": 0.627, "formation_energy_eV_per_atom": -0.003, "structure_is_from": "Alexandria"}, {"formula": "Ta2Nb3", "space_group": "C2/m", "share_of_atoms": 0.261, "formation_energy_eV_per_atom": -0.005, "structure_is_by_analogy": true}, {"formula": "Zr", "share_of_atoms": 0.111}], "energy_above_that_mixture_meV_per_atom": 40}, "notes_on_the_results": {"notes": ["No lower state came from starting with parallel or opposed spins."]}, "run_times": {"relaxation_and_ground_state": ["The learned potential PET-MAD, first guess at the structure, which DFT may not use (9 atoms): 17 s on 4 vCPUs (AMD EPYC).", "r²SCAN single point, 2 runs (9 atoms): 13 s (200 k-points, light settings) and 14 s (60 k-points, spin-polarised) on 4 vCPUs (AMD EPYC).", "r²SCAN single point, 19 runs (9 atoms): from 8 s to 18 s (both of those: 200 k-points, spin-polarised, light settings) on 16 vCPUs, summing to 3.4 min.", "r²SCAN relaxation, 2 runs (9 atoms, 6 steps): 13 s (243 k-points) and 23 s (576 k-points) on 16 vCPUs (AMD EPYC).", "r²SCAN single point with band energies (9 atoms, 288 k-points, bands at 372 k-points): 13 s on 16 vCPUs (AMD EPYC).", "r²SCAN single point with density of states (9 atoms, 120 k-points, 960-point k-mesh for the density of states): 12 s on 16 vCPUs (AMD EPYC).", "r²SCAN+SOC single point with density of states (9 atoms, 120 k-points, 960-point k-mesh for the density of states): 45 s on 16 vCPUs (AMD EPYC).", "Together these used 85 vCPU-minutes."]}}